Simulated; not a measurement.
{"formula": "BaWO4", "space_group": "I4_1/a", "property": "the elastic constants, and the bulk, shear and Young's moduli", "method": {"name": "small strains, starting from the crystal as relaxed in SCAN", "program": "VASP 6.6.1", "run_in": "SCAN", "as_run": ["VASP strained the relaxed crystal, in SCAN."], "in_general": "The cell is strained slightly along each independent direction, its atoms are relaxed, and the elastic constants are read from the stresses, in the ground state's own method and magnetic order. The moduli are Hill's means for a dense polycrystal at 0 K. They say how a perfect crystal gives at first, and nothing of when it yields or breaks. Our DFT code, VASP or ABINIT gives the forces and stresses, and our own scripts fit the constants to them. Outside our DFT code they also relax the atoms, and they correct VASP's stress for its cutoff."}, "notes": ["VASP strained the relaxed crystal, in SCAN."], "structure": {"origin_choice": 2, "cell": {"a": 5.627, "c": 12.65}, "sites": [["Ba", "4a", 0, 0.25, 0.125], ["W", "4b", 0, 0.25, 0.625], ["O", "16f", 0.1246, 0.0195, 0.7037]], "relaxed_in": "SCAN", "starting_structure": "a calculated one from the Materials Project"}, "values": {"bulk_modulus_in_GPa": 64, "shear_modulus_in_GPa": 28, "Young's_modulus_in_GPa": 73}, "notes_on_the_results": {"notes": ["Elastic constants in GPa (atoms relaxed under strains of about 1%, x along a and y in the plane of a and b): C₁₁ = 104, C₁₂ = 58.5, C₁₃ = 43.7, C₃₃ = 82.5, C₄₄ = 29.6, C₆₆ = 40.1, C₁₆ = −12.2.", "A polycrystal, by Hill's mean: bulk modulus 63.8 GPa, shear modulus 28.0 GPa, Young's modulus 73.3 GPa, Poisson's ratio 0.31."]}, "run_times": {"this_calculation": ["The learned potential PET-OMat, finite-difference Hessian to precondition DFT's relaxation, 5 runs (12 atoms): 10 to 14 s each on 4 vCPUs (AMD EPYC), summing to 62 s.", "VASP, SCAN relaxation in a fixed cell for the elastic constants, 5 runs (12 atoms, 5×5×5 k-mesh): from 4.5 min (4 steps) to 33 min (15 steps) on 16 vCPUs, summing to 1.7 h.", "Together these used 28 vCPU-hours."]}}